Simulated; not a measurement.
{"formula": "AgCu5F12", "space_group": "P-1", "property": "Bader charges", "method": {"name": "r²SCAN+U (U = 3 eV on Cu), with Bader's analysis of the density", "program": "our DFT code", "known_error": "In our tests on over 100 crystals, our DFT code's and VASP's mean charges of an element differed by 0.01 e in the median, and by about 0.3 e at most, in perchlorates, where our DFT code's match a calculation with all the electrons."}, "notes": ["A Bader charge is not an oxidation state: in a salt it's usually smaller, and in an alloy it also counts how the atoms share the space.", "Our own script averages the atoms' charges, and gives any maximum of the density on a bond between two like atoms of a non-metal or metalloid to those atoms.", "The remaining notes are on the crystal's structure and ground state.", "r²SCAN+U can choose the wrong magnetic order, or give one to a crystal that really has none.", "Where Cu is beyond divalent, the gap and the moments can be false: r²SCAN with a U gave both to LaCuO₃, whose films are paramagnetic metals (Wang et al., arXiv:2504.07369, 2025)."], "caution": "The crystal's structure or ground state is in some doubt; see the notes after the results.", "values": {"mean_charges_e": {"Ag": 1.29, "Cu": 1.45, "F": -0.71}, "mean_basin_volumes_Å3": {"Ag": 15.1, "Cu": 9.3, "F": 12.8}}, "structure": {"cell": {"a": 4.664, "b": 4.577, "c": 10.198, "alpha": 89.58, "beta": 82.39, "gamma": 89.53}, "sites": [["Ag", "1a", 0, 0, 0], ["Cu", "1h", 0.5, 0.5, 0.5], ["Cu", "2i", 0.0014, 1.0007, 0.6598], ["Cu", "2i", 0.4937, 0.4977, 0.1781], ["F", "2i", 0.2145, 0.8062, 0.5105], ["F", "2i", 0.2183, 0.8066, 0.1925], ["F", "2i", 0.2183, 0.7972, 0.8277], ["F", "2i", 0.2833, 0.3055, 0.3294], ["F", "2i", 0.2871, 0.3043, 0.6501], ["F", "2i", 0.306, 0.3271, 0.9803]], "relaxed_in": "r²SCAN+U (U = 3 eV on Cu)", "starting_structure": "a guess, made by putting other elements into another crystal's structure, and relaxing or resizing it with learned potentials"}, "ground_state": {"method": "r²SCAN+U", "program": "our DFT code", "energy_above_hull_meV_per_atom": 9, "magnetic_order": "antiferromagnetic"}, "notes_on_the_results": {"notes": ["The remaining notes are on the crystal's structure and ground state.", "The crystal has moments on Ag, which has no U, and in our tests on such compounds the gap in r²SCAN+U was typically a third of HSE06's."]}, "run_times": {"this_property": ["Our DFT code, r²SCAN+U single point with Bader charges (36 atoms, 96 k-points, spin-polarised): 83 s on 16 vCPUs (AMD EPYC)."]}}